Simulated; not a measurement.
{"formula": "K3Cu2HP4O14", "space_group": "P-1", "property": "dielectric response", "method": {"name": "r²SCAN finite displacements for the vibrations and the Born charges, by forces and Berry phases, and HSE06 perturbation theory for the electronic permittivity, at 0 K, in its magnetic order", "program": "dft", "known_error": "In our tests of this method on magnetic insulators in which HSE06 gave a value, most of them with a U, the electronic permittivity was typically 5% from the measured one (12 crystals, whose mean errors reached 10%), and the static one typically 7% (15, many measured at room temperature, whose mean errors reached 21%), but no tested crystal was molecular or hydrogen-bonded."}, "notes": ["Perturbation theory here doesn't take r²SCAN with spin, so the electronic permittivity is HSE06's, on the same structure.", "The indices and the reflectance, at normal incidence, hold well below the gap and above the vibrations, and the polarisability is by Clausius and Mossotti's relation. A single permittivity is a mean over directions, and the single index and the reflectance follow from the mean electronic permittivity. The principal indices are listed lowest first, and the birefringence is their spread.", "Tensors have x along a and y in the plane of a and b, and a Born tensor is that of the atom at its site's listed position, with a row for each direction of the field. An element's sites are numbered in the structure's order.", "The listed frequencies are harmonic, at Γ and transverse, with each degenerate set given once, and a negative one is imaginary. Stability away from Γ wasn't calculated.", "The remaining notes are on the crystal's structure and ground state.", "r²SCAN can choose the wrong magnetic order, or give one to a crystal that really has none."], "caution": "Some of these results are doubtful; see the notes after them.", "structure": {"cell": {"a": 5.263, "b": 5.542, "c": 12.717, "alpha": 90.64, "beta": 100.43, "gamma": 117.07}, "sites": [["K", "1a", 0, 0, 0], ["K", "2i", 0.204, 0.852, 0.5637], ["Cu", "2i", 0.0249, 0.7676, 0.2798], ["H", "1e", 0.5, 0.5, 0], ["P", "2i", 0.412, 0.466, 0.3411], ["P", "2i", 0.4386, 0.7055, 0.1484], ["O", "2i", 0.2357, 0.1171, 0.8094], ["O", "2i", 0.2539, 0.378, 0.6232], ["O", "2i", 0.255, 0.8389, 0.1696], ["O", "2i", 0.2694, 0.6353, 0.3733], ["O", "2i", 0.2865, 0.1846, 0.3765], ["O", "2i", 0.3438, 0.4339, 0.2106], ["O", "2i", 0.3646, 0.6025, 0.0293]], "relaxed_in": "r²SCAN", "starting_structure": "a calculated one from the Materials Project"}, "values": {"static_permittivity": null, "electronic_permittivity": 2.49, "ionic_permittivity": null, "refractive_index": 1.58, "principal_refractive_indices": [1.524, 1.563, 1.642], "birefringence": 0.118, "reflectance_below_the_gap": 0.05, "electronic_polarisability_Å3_per_formula_unit": 25.6, "static_permittivity_tensor": null, "electronic_permittivity_tensor": [[2.69, -0.02, -0.04], [-0.02, 2.36, -0.05], [-0.04, -0.05, 2.41]], "born_charges_e": [{"site": "K1", "mean": 1.22, "tensor": [[1.07, 0, 0.1], [0.02, 1.24, -0.2], [0.03, -0.07, 1.36]]}, {"site": "K2", "mean": 1.24, "tensor": [[1.22, 0, -0.03], [-0.01, 1.24, 0.04], [0, 0.04, 1.25]]}, {"site": "Cu", "mean": 1.97, "tensor": [[2.81, -0.02, -0.1], [0.01, 1.55, -0.1], [-0.03, -0.25, 1.55]]}, {"site": "H", "mean": 1.1, "tensor": [[1.69, -0.62, -0.64], [-0.65, 0.62, 0.32], [-1.56, 0.72, 0.99]]}, {"site": "P1", "mean": 3.41, "tensor": [[4.07, -0.07, -0.07], [0.05, 3.44, -0.37], [0, -0.37, 2.71]]}, {"site": "P2", "mean": 3.47, "tensor": [[4.17, 0.13, -0.06], [-0.02, 2.54, 0], [-0.08, 0.11, 3.7]]}, {"site": "O1", "mean": -1.53, "tensor": [[-2.23, -0.41, -0.64], [-0.27, -1.06, -0.05], [-0.43, -0.11, -1.29]]}, {"site": "O2", "mean": -1.63, "tensor": [[-2.4, -0.65, 0], [-0.58, -1.36, 0.04], [-0.03, 0.05, -1.13]]}, {"site": "O3", "mean": -1.59, "tensor": [[-2.53, 0.32, 0.53], [0.32, -0.97, 0.03], [0.44, -0.01, -1.27]]}, {"site": "O4", "mean": -1.64, "tensor": [[-2.4, 0.74, 0.04], [0.58, -1.38, 0.03], [0.01, 0.04, -1.12]]}, {"site": "O5", "mean": -1.61, "tensor": [[-1.32, -0.03, 0.03], [-0.06, -2.38, 0.11], [0, 0.26, -1.14]]}, {"site": "O6", "mean": -1.56, "tensor": [[-1.06, -0.04, 0.07], [0, -1.51, 0.55], [0, 0.6, -2.12]]}, {"site": "O7", "mean": -1.68, "tensor": [[-1.71, 0.33, 0.51], [0.31, -1.03, -0.32], [0.89, -0.69, -2.3]]}], "infrared_active_frequencies_cm-1": [-182, 66, 75, 97, 112, 113, 132, 142, 147, 175, 193, 221, 240, 256, 283, 307, 331, 359, 375, 471, 489, 502, 535, 556, 613, 678, 765, 897, 972, 1020, 1024, 1093, 1147, 1224, 1258, 1420], "permittivity_that_each_adds": null, "other_optical_frequencies_cm-1": [45, 67, 85, 98, 113, 116, 136, 148, 176, 180, 223, 248, 255, 286, 328, 346, 363, 420, 467, 486, 503, 548, 591, 615, 675, 777, 902, 980, 1019, 1037, 1097, 1143, 1175], "highest_polar_longitudinal_frequency_cm-1": 1425}, "ground_state": {"method": "r²SCAN", "program": "dft", "energy_above_hull_meV_per_atom": 0, "magnetic_order": "antiferromagnetic"}, "notes_on_the_results": {"notes": ["The static permittivity is too unsure to count as a result. A vibration at Γ is imaginary, at 182i cm⁻¹, so in r²SCAN the crystal would distort, unless zero-point motion or heat holds it. The ions' response holds only at a minimum. Moving the atoms along the vibration at 182i cm⁻¹ would lower the space group to P1. From the electrons and the real vibrations alone, the static permittivity would be principal values of 4.91, 5.61 and 20.5, with a mean of 10.3. That leaves out a polar vibration that came out imaginary or at zero, so a real crystal's value may be far higher for a field along that vibration's dipole.", "The lowest optical vibration's kinetic energy is 38% K, 29% H, 20% O and 13% P, and the highest one's 95% H.", "By site, the lowest vibration's kinetic energy is 29% H, 22% K1, 16% K2 and 12% P2.", "A proton lies in a short hydrogen bond, which harmonic vibrations describe poorly.", "The structure's symmetry forbids piezoelectricity.", "For comparison, the crystal was relaxed again and calculated wholly in PBEsol, with a U of 7 eV on Cu. Its volume there is 0.7% larger. Its gap on the k-mesh is then 2.23 eV. That gives a mean electronic permittivity of 2.79 and no firm static one, with the lowest vibration at 19i cm⁻¹. That relaxation, and any run in PBEsol with phonons or Berry phases, count in this record's times, but not in its values.", "The remaining notes are on the crystal's structure and ground state.", "Without a U, the gap in r²SCAN of a compound with moments on an open d shell can be several times too narrow."]}, "run_times": {"this_property": ["r²SCAN finite-difference Γ-point phonons with their ground state (48 atoms, 30 k-points, spin-polarised): 2.1 h on 16 vCPUs (Intel Xeon).", "r²SCAN single point with Berry-phase polarisation, 73 runs (48 atoms, 60 k-points, spin-polarised): 48 s to 4.1 min each on 16 vCPUs, summing to 3.2 h.", "HSE06 single point (48 atoms, 8 k-points, spin-polarised): 51 s on 16 vCPUs (AMD EPYC).", "HSE06 DFPT permittivity and Born charges with their ground state (48 atoms, 8 k-points, further k-points of its own for the field's response, spin-polarised): 25 min on 32 vCPUs (Intel Xeon).", "PBEsol+U single point, 3 runs (48 atoms, spin-polarised): from 13 s (20 k-points) to 48 s (72 k-points) on 16 vCPUs (AMD EPYC), summing to 80 s.", "PBEsol+U search for the lowest filling of the orbitals (48 atoms, 4 k-points, spin-polarised, light settings): 27 s on 4 vCPUs (AMD EPYC).", "PBEsol+U relaxation (48 atoms, 20 k-points, spin-polarised, 9 steps): 51 s on 16 vCPUs (AMD EPYC).", "PBEsol+U single point with band energies, 2 runs (48 atoms, 72 k-points, spin-polarised): 56 s (bands at 16 k-points) and 1.8 min (bands at 80 k-points) on 16 vCPUs (AMD EPYC).", "PBEsol+U DFPT Γ-point phonons, permittivity and Born charges with their ground state (48 atoms, 30 k-points, further k-points of its own for the field's response, spin-polarised): 50 min on 16 vCPUs (Intel Xeon).", "Together these used 113 vCPU-hours."]}}